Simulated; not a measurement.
{"formula": "FeBr2", "space_group": "C2/m", "property": "effective masses", "method": {"name": "r²SCAN+U+rVV10 without spin–orbit coupling or phonons, as the bare bands' conductivity masses, averaged over each edge's carriers at 300 K", "program": "The DFT code and BoltzTraP2 26.3.1"}, "notes": ["The layers lie in the ab plane.", "A carrier's mass is the harmonic mean over directions.", "The distance to the next band is the least at one k-point, among the states within 0.1 eV of the edge.", "The moments are held in their order, which a real crystal may have lost at 300 K. Another order, even of nearly the same energy, can halve or double a heavy mass.", "Values are capped at 50 mₑ. A heavier mass is only rough, and the interpolation's noise can make it far too light.", "These masses can depend strongly on the U, and with the same U two codes differed by a quarter in one of our tests. Real carriers in such a crystal may hop as small polarons, which are left out.", "The remaining notes are on the crystal's structure and ground state.", "In our tests on five chlorides and bromides, the gap in r²SCAN with a U was up to 1.5 eV too narrow.", "r²SCAN+U+rVV10 can choose the wrong magnetic order, or give one to a crystal that really has none.", "With a U, an order of the d orbitals can distort a crystal far more than it really does."], "caution": "Some of these results are doubtful; see the notes after them.", "values": {"electron_mass_mₑ": 2.0, "electron_masses_by_direction_mₑ": {"along b": 0.75, "along a": 6.2, "along c": "over 50"}, "electron_mass_within_layers_mₑ": 1.3, "electron_density_of_states_mass_mₑ": 3.5, "effective_density_of_conduction_states_at_300_K_per_cm3": 1.7e+20, "distance_to_the_next_conduction_band_of_its_spin_eV": 0.88, "hole_mass_mₑ": 3.6, "hole_masses_by_direction_mₑ": {"along a": 1.7, "along b": 4.5, "along c": 45}, "hole_mass_within_layers_mₑ": 2.5, "hole_density_of_states_mass_mₑ": 6.9, "effective_density_of_valence_states_at_300_K_per_cm3": 4.5e+20, "distance_to_the_next_valence_band_of_its_spin_eV": 0.02}, "structure": {"cell": {"a": 6.598, "b": 3.729, "c": 6.219, "beta": 90.11}, "sites": [["Fe", "2a", 0, 0, 0], ["Br", "4i", 0.3339, 0, 0.7597]], "relaxed_in": "r²SCAN+U+rVV10 (U = 2.5 eV on Fe)", "starting_structure": "a measured one from the Crystallography Open Database"}, "ground_state": {"method": "r²SCAN+U+rVV10", "program": "dft", "energy_above_hull_meV_per_atom": 0, "magnetic_order": "antiferromagnetic"}, "notes_on_the_results": {"notes": ["Electrons: 0.75 mₑ along b, 6.19 along a and 2100 along c, with a harmonic mean of 2.01. Within the layers the mass runs from 0.75 mₑ along b to 6.19 along a, with a harmonic mean of 1.34. Their density-of-states mass, with all bands and valleys, is 3.54 mₑ. At the edge's own wavevector, the next band of its spin lies 1.00 eV higher. Among the states within 0.1 eV of the edge, that vertical distance falls to about 0.88 eV.", "The magnetic cell is twice as large as the crystal's primitive cell. That folds the bands, so the next band can be the same one, brought from another wavevector.", "The remaining notes are on the crystal's structure and ground state.", "The crystal's relaxation began in space group P-3m1 with 3 atoms in the primitive cell, and didn't keep that symmetry."], "on_the_method": {"known_error": "We have no test on magnets or on bands as narrow as its holes', whose masses depend strongly on the functional and the U, and whose real carriers often hop as small polarons."}}, "run_times": {"this_property": ["r²SCAN+U+rVV10 single point with band energies, 5 runs (6 atoms, 240 k-points, spin-polarised): from 8 s (bands at 102 k-points) to 16 s (bands at 320 k-points) on 16 vCPUs (AMD EPYC), summing to 65 s.", "BoltzTraP2, band interpolation and Boltzmann transport (6 atoms, 8 bands, 616 irreducible k-points): 14 s on 4 vCPUs (AMD EPYC).", "Together these used 18 vCPU-minutes."]}}